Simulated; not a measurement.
{"formula": "Y5PtCu2", "space_group": "I4/mcm", "property": "orbital make-up of the electronic states", "method": {"name": "r²SCAN, with Löwdin's projections of the states", "program": "our DFT code", "known_error": "In our tests on 61 crystals, our DFT code and VASP agreed within 0.05 eV on a centre and 1 point on a share nine times in ten, but another choice of orbitals often changes a share by 10 to 60% of itself, and typically moves a centre by 0.1 eV, or by 0.3 for an early metal's d and 0.7 for a metal's p."}, "notes": ["Our DFT code projects the states on free atoms' orbitals, made orthogonal by Löwdin's method, and our own script averages over energy, so counts and shares are approximate.", "A shell's centre is the mean energy of the middle 80% of its filled states, over all its element's atoms, and its marks are the means around their 10% and 90% points. Its count includes its share of the bonds, so a formally empty shell has one too.", "Energies are from the Fermi level, and states are counted down to −12 eV, or −17 for Y 4d. A shell may have gaps between its marks, so its centre is a mean and needn't be a level. Weight in a distant band can pull a mark far out, and the centre too.", "Densities of states are of both spins, and are converged to about 5%, except beside narrow peaks and in dips. Those at the Fermi level are averaged over about 0.1 eV, so beside a steep edge they take in its tail.", "The rest of the states lies in shells that aren't named, such as most elements' outer s, or in no orbital, as between the atoms. Most metals' empty p shells aren't projected on, so their neighbours' counts and shares take in part of that weight.", "The d shell of Y is wide enough to take in part of the neighbours' states, so its weight in the filled states and at the Fermi level can be too high.", "These states are calculated without spin–orbit coupling, which would split Pt 5d."], "caution": "The crystal's structure or ground state is in some doubt; see the notes after the results.", "structure": {"cell": {"a": 7.055, "c": 15.437}, "sites": [["Y", "4c", 0, 0, 0], ["Y", "16l", 0.174, 0.674, 0.1503], ["Pt", "4a", 0, 0, 0.25], ["Cu", "8h", 0.3804, 0.8804, 0]], "relaxed_in": "r²SCAN", "starting_structure": "a calculated one from the Alexandria database"}, "values": {"filled_shells": {"Y 4d": {"electrons_per_atom": 2.1, "centre_eV": -1.71, "lower_mark_eV": -4.0, "upper_mark_eV": -0.2}, "Pt 5d": {"electrons_per_atom": 9.0, "centre_eV": -3.66, "lower_mark_eV": -3.9, "upper_mark_eV": -3.1}, "Cu 3d": {"electrons_per_atom": 9.7, "centre_eV": -3.29, "lower_mark_eV": -3.8, "upper_mark_eV": -2.7}}, "states_at_the_fermi_level_per_eV_per_atom": 0.95, "mean_states_per_eV_per_atom_in_ranges_from_the_fermi_level": {"−1.5 to 0 eV": 0.7, "−0.3 to 0 eV": 0.84, "0 to 0.3 eV": 0.95, "0 to 1.5 eV": 1.08}, "shares_at_the_fermi_level_percent": {"Y 4d": 75, "Cu 3d": 3, "Pt 5d": 2, "the rest": 19}, "states_at_the_fermi_level_per_eV_per_atom_of_its_element": {"Y 4d": 1.14, "Pt 5d": 0.17, "Cu 3d": 0.12}}, "ground_state": {"method": "r²SCAN", "program": "our DFT code", "energy_above_hull_meV_per_atom": 41, "magnetic_order": "ferromagnetic", "kind_of_order_is_decided_in_this_method": false}, "notes_on_the_results": {"notes": ["Within 1.5 eV of the Fermi level the density of states, per eV and atom and averaged over about 0.1 eV, is highest (1.31) at +1.15 eV. Within 1.5 eV of the Fermi level it is lowest (0.40) at the lower end of that range.", "The remaining notes are on the crystal's structure and ground state.", "The magnetic order is undecided, since a rougher run with opposed spins, which are slight within the atomic spheres, ended near or below parallel spins and wasn't followed up. DFT often gives a metal weak moments that the real one lacks, so this one's may not be real."]}, "run_times": {"this_property": ["Our DFT code, r²SCAN single point with density of states (16 atoms, 6×6×6 k-mesh, 10×10×10 k-mesh for the density of states, spin-polarised): 1.9 min on 16 vCPUs (Intel Xeon)."]}}